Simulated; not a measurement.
{"formula": "GaAl2N3", "space_group": "Cc", "property": "point defect", "of": {"defect": "N on Ga's site"}, "method": {"name": "HSE06 supercell at one k-point, with the atoms held where r²SCAN left them after a search in PBEsol, and corrected for its size", "program": "VASP 6.6.1, with our DFT code for the band gap and the permittivities, and pydefect 0.10.1 for the correction"}, "notes": ["Charges from +2 to −2 were calculated, in a supercell of 96 atoms whose images lie 10.8 Å apart. There, at one mean-value k-point, away from Γ, VASP relaxed 20 defect structures with PBEsol, and then, with r²SCAN, the best at each charge that the defect held. A relaxation stops, often at its first step in the second functional, once it is predicted to gain under 4 meV more in the first or 8 meV in the second, and that gain is counted. One that runs out of steps may have up to 50 meV left. The size correction (after Kumagai and Oba) uses a static permittivity of 8.5 to 8.6 by axis.", "Only the nearest neighbours are listed, so longer bonds may be left out.", "The remaining notes are on the crystal's structure and ground state.", "The gap in r²SCAN is typically 20 to 30% too narrow, by our tests."], "caution": "Some of these results are doubtful; see the notes after them.", "values": {"host_band_gap_eV": 4.57, "stable_charges": null, "transition_levels": [{"charges": "+2/+1", "above_valence_band_eV": 1.23, "below_conduction_band_eV": 3.33}, {"charges": "+1/0", "above_valence_band_eV": 2.06, "below_conduction_band_eV": 2.5}, {"charges": "0/-1", "above_valence_band_eV": 2.64, "below_conduction_band_eV": 1.93}, {"charges": "-1/-2", "above_valence_band_eV": 3.98, "below_conduction_band_eV": 0.58}]}, "structure": {"cell": {"a": 5.403, "b": 9.359, "c": 5.404, "beta": 109.48}, "sites": [["Ga", "4a", 0, 0.0844, 0], ["Al", "4a", 0, 0.2512, 0.4998], ["Al", "4a", 0.4993, 0.0831, 0.4998], ["N", "4a", 0.3692, 0.4123, 0.118], ["N", "4a", 0.3716, 0.245, 0.6281], ["N", "4a", 0.3837, 0.083, 0.1286]], "relaxed_in": "r²SCAN", "starting_structure": "a calculated one from the Alexandria database"}, "ground_state": {"method": "r²SCAN", "program": "our DFT code", "energy_above_hull_meV_per_atom": 18, "magnetic_order": "none"}, "notes_on_the_results": {"notes": ["VASP then ran HSE06 on five of the defect's structures and on the perfect cell, with the atoms held. Those are the states that were stable in r²SCAN or might become so, and the hybrid hasn't tested any other charge. The valence-band top is the perfect cell's highest level, moved by r²SCAN's step from its k-point to the true top, and the gap of 4.6 eV is HSE06's by our DFT code.", "The study in r²SCAN has these doubts. A separate search, for the crystal's doping limits, found this defect lower, with a formation energy at the valence-band top of 20.11 eV at a charge of −3. So which charges are stable isn't settled, nor is any level or energy that this undercuts. The hybrid ran only on its structures, so a level beside a charge of −3 isn't settled here either.", "As the Fermi level rises through the gap, the defect's charge seems to go from +2 to +1, then 0, then −1, then −2. (+2/+1) lies 1.23 eV above the valence-band top and 3.33 eV below the conduction-band bottom. (+1/0) lies 2.06 eV above the valence-band top and 2.50 eV below the conduction-band bottom. (0/−1) lies 2.64 eV above the valence-band top and 1.93 eV below the conduction-band bottom. (−1/−2) lies 3.98 eV above the valence-band top and 0.58 eV below the conduction-band bottom.", "Counting from the valence-band top, the study from r²SCAN's energies, in the same gap, has (+2/+1) at 1.14 eV; (+1/0) at 2.17 eV; (0/−1) at 2.53 eV; (−1/−2) at 4.10 eV.", "At a charge of +2, it has 4 N at 1.55 to 1.59 Å, where Ga had 4 N at 1.95 Å. At a charge of +1, with one unpaired electron and 84% of the atoms' spin on two N, it has 3 N at 1.51 Å, where Ga had 4 N at 1.95 Å (of which 1 N is now 2.41 Å away), and lies 0.3 Å off the site. At a charge of 0, it has 3 N at 1.56 Å, where Ga had 4 N at 1.95 Å (of which 1 N is now 3.02 Å away), and lies 0.9 Å off the site. At a charge of −1, with one unpaired electron and 63% of the atoms' spin on one N, it has 2 N at 1.48 to 1.51 Å, where Ga had 4 N at 1.95 Å (of which 2 N are now 2.44 to 3.09 Å away), and lies 1.0 Å off the site. At a charge of −2, it has 2 N at 1.51 to 1.57 Å, where Ga had 4 N at 1.95 Å (of which 2 N are now 2.62 to 3.15 Å away), and lies 1.1 Å off the site.", "HSE06 often makes so wide a gap too narrow, by a few tenths of an eV or, in the widest, by over 2 eV, so levels may lie further from one edge or both than is given, and one just inside the true gap may be missed.", "The remaining notes are on the crystal's structure and ground state.", "Another structure of this formula, one from the Materials Project in space group Cm, lies 12 meV per atom below the crystal."], "on_the_method": {"known_error": "This sort of defect wasn't checked systematically, but donors' levels deeper than 0.1 eV were 0.3 eV from measured ones on average, and anion vacancies' 0.5 eV."}}, "run_times": {"this_property": ["Our DFT code, r²SCAN single point (12 atoms, 80 k-points): 8 s on 4 vCPUs (AMD EPYC).", "Our DFT code, HSE06 single point with band energies (12 atoms, 36 k-points, bands at 1 k-point): 21 s on 16 vCPUs (AMD EPYC).", "Our DFT code, r²SCAN single point with band energies (12 atoms, 135 k-points, bands at 4 k-points): 12 s on 4 vCPUs (AMD EPYC).", "Our DFT code, r²SCAN DFPT Γ-point phonons, permittivity and Born charges with their ground state (12 atoms, 80 k-points, further k-points of its own for the field's response): 26 s on 16 vCPUs (AMD EPYC).", "pydefect, finite-size charge corrections, 23 runs: 2 to 3 s each on 4 vCPUs (AMD EPYC), summing to 57 s.", "Its runs, timed or not, include those on the perfect crystal, and the semilocal search for the defect's structures."]}}